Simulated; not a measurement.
{"formula": "Gd2HfS5", "space_group": "Pnma", "property": "refractive index and optical absorption", "method": {"name": "r²SCAN by independent particles, moved to HSE06's gap, without excitons, local fields, phonons or spin–orbit coupling", "program": "dft", "known_error": "We have no test on magnets, and in our tests on 54 other crystals with direct gaps over 1.2 eV, it missed the refractive index measured below the gap by 3% on average."}, "notes": ["In a magnet one shift for all transitions is crude, and those within an ion's own shell, which colour many such crystals, are missing. r²SCAN misplaces the f levels of Gd, so the transitions from or to them are unreliable.", "The onsets share the error of HSE06's gap. In our tests on 150 semiconductors to which it gave 1 to 4 eV, HSE06 missed the measured gap by 0.3 eV on average, and was up to about 1 eV too narrow in ionic ones.", "The remaining notes are on the crystal's structure and ground state.", "The gap in r²SCAN is typically 20 to 30% too narrow, by our tests.", "r²SCAN can choose the wrong magnetic order, or give one to a crystal that really has none."], "caution": "Some of these results are doubtful; see the notes after them.", "structure": {"cell": {"a": 11.547, "b": 7.815, "c": 7.293}, "sites": [["Gd", "8d", 0.1778, 0.002, 0.0261], ["Hf", "4c", 0.4939, 0.25, 0.0744], ["S", "4c", 0.2067, 0.25, 0.3147], ["S", "4c", 0.318, 0.25, 0.837], ["S", "4c", 0.4959, 0.25, 0.4457], ["S", "8d", 0.0904, 0.0356, 0.662]], "relaxed_in": "r²SCAN", "starting_structure": "a calculated one from the Materials Project"}, "values": {"refractive_index_at_long_wavelengths": 2.79, "electronic_permittivity": 7.81, "refractive_index_at_589_nm": 3.04, "refractive_index_at_589_nm_by_polarisation": {"along a": 3.02, "along b": 3.08, "along c": 3.02}, "birefringence_at_long_wavelengths": 0.054, "birefringence_at_589_nm": 0.068, "abbe_number": null, "onset_of_direct_absorption_at_1_per_μm_eV": 2.44, "onset_above_band_gap_eV": 0.48, "onset_of_direct_absorption_at_10_per_μm_eV": 3.05, "direct_absorption_at_589_nm_per_μm": 0.18, "efficiency_of_an_ideal_solar_cell_0.5_μm_thick_by_direct_absorption_percent": 12.2}, "ground_state": {"method": "r²SCAN", "program": "dft", "energy_above_hull_meV_per_atom": 0, "magnetic_order": "antiferromagnetic"}, "notes_on_the_results": {"notes": ["Every transition is moved up by 0.49 eV, which makes the least direct gap 1.96 eV, as in HSE06. That is also its band gap.", "The transition across r²SCAN's least direct gap, at Γ, is weak: its Kane energy 2|p|²/m is 0.10 eV, as a mean over polarisations (0.00 along a, 0.00 along b and 0.31 along c). The first transition at that point whose mean Kane energy is 1 eV or more lies 1.10 eV higher.", "Direct absorption that is under 1 per μm, but can still matter in a thick piece, begins at the least direct gap of 1.96 eV.", "Some polarisation reaches 1 per μm at 2.39 eV, and at 2.60 eV all of them do, a spread of 0.22 eV. By axis, it is first reached at 2.60 eV along a, 2.39 eV along b and 2.44 eV along c.", "Up to 9 eV, the mean ε₂, smoothed by 0.1 eV, has a peak of 12 at 5.8 eV.", "Light of 589 nm lies above the direct gap, so the index there is the real part of a complex one, which we haven't tested and which can change fast with the wavelength. The mean index rises by 0.2302 from 656 to 486 nm, for an Abbe number of 8.9, which doesn't count, since the crystal absorbs at or near those wavelengths.", "Sunlight (AM1.5G) offers 15.5 mA/cm² above the band gap of 1.96 eV, of which a film 500 nm thick on a mirror, with no reflection at its front, absorbs 8.1. With only the radiative loss of a perfect absorber with that gap, a film's efficiency would be 12.2%."]}, "run_times": {"this_property": ["HSE06 single point with band energies (32 atoms, 18 k-points, bands at 3 k-points, spin-polarised): 1.7 min on 32 vCPUs (AMD EPYC).", "PBEsol+U single point (32 atoms, 4 k-points, spin-polarised): 14 s on 4 vCPUs (AMD EPYC 9R45).", "HSE06 single point (32 atoms, 18 k-points, spin-polarised): 4.5 min on 32 vCPUs (AMD EPYC).", "r²SCAN single point with independent-particle optics (32 atoms, 72 k-points, 36-point k-mesh for the optics, 425 bands, k·p interpolation between the k-points, spin-polarised): 4.7 min on 16 vCPUs (AMD EPYC).", "r²SCAN single point with independent-particle optics (32 atoms, 72 k-points, 1 k-point for the optics, 161 empty bands, spin-polarised): 3.6 min on 16 vCPUs (AMD EPYC).", "Together these used 5.5 vCPU-hours."]}}